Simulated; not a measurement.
{"formula": "YHfCo10", "space_group": "Pmmm", "property": "magnetocrystalline anisotropy and orbital moments", "method": {"name": "r²SCAN with spin–orbit coupling, in the projected form, by second variation, summed by tetrahedra, without the spins' canting", "program": "dft", "known_error": "On 20 ferromagnetic metals in our tests, given their measured structures and orders, it had the measured easy direction for 16 and the anisotropy constant within a factor of two for 10, but another order can reverse its sign. r²SCAN has no unique form for spins that can tilt. On 60 random magnets with small cells, in the DFT code but with smearing, older PAW data and coarser k-meshes, the spin–orbit part in its multicollinear form, which we trust less, differed from the projected form's by a median of 21%, and had the other sign for 6."}, "notes": ["The anisotropy field is 2K/M, the magnetic hardness is √(K/μ₀M²), and the bound on the energy product is for a coercivity as large as that field.", "With so heavy an element, second variation can be a third off a self-consistent result.", "The anisotropy is for 0 K, and includes the dipolar energy. We haven't tested the orbital moments against measurements.", "An element's sites are numbered as they come in the structure.", "The remaining notes are on the crystal's structure and ground state.", "r²SCAN puts the magnetic metals Cr, Fe and Co too low in energy beside many of their compounds, so one that has been made can seem unstable, most of all where that element is among its competing phases.", "r²SCAN can give a metal moments that are too large, or that the real one lacks, and can choose the wrong order."], "values": {"anisotropy_constant_MJ_per_m3": 2.33, "anisotropy_energy_meV_per_magnetic_atom": 0.23, "easy_axis": "a", "direction_is_clear_of_the_k_point_error": true, "anisotropy_field_T": 5.2, "magnetic_hardness_parameter": 1.53, "bound_on_the_energy_product_kJ_per_m3": 250, "spin_magnetisation_T": 1.12, "orbital_moments_μB": {"spins along a": {"Y": -0.018, "Hf": -0.039, "Co1": 0.09, "Co2": 0.112, "Co3": 0.104, "Co4": 0.089, "Co5": 0.097}, "spins along c": {"Y": -0.015, "Hf": -0.045, "Co1": 0.09, "Co2": 0.105, "Co3": 0.085, "Co4": 0.079, "Co5": 0.077}}}, "structure": {"cell": {"a": 3.947, "b": 4.819, "c": 8.375}, "sites": [["Y", "1a", 0, 0, 0], ["Hf", "1g", 0, 0.5, 0.5], ["Co", "1d", 0.5, 0, 0.5], ["Co", "1f", 0.5, 0.5, 0], ["Co", "2q", 0, 0, 0.3449], ["Co", "2r", 0, 0.5, 0.1793], ["Co", "4v", 0.5, 0.2544, 0.257]], "relaxed_in": "r²SCAN", "starting_structure": "a calculated one from the Alexandria database"}, "ground_state": {"method": "r²SCAN", "program": "dft", "energy_above_hull_meV_per_atom": 53, "magnetic_order": "ferromagnetic"}, "notes_on_the_results": {"notes": ["Spin–orbit coupling is added to the collinear state by second variation. In r²SCAN the spin moments within atomic spheres are Y −0.24, Hf −0.37, Co1 1.84, Co2 1.84, Co3 1.73, Co4 1.74, Co5 1.84 μB. The magnetic atoms are taken to be those of Co1, Co2, Co3, Co4 and Co5.", "The easiest direction is a. Spins along c cost 0.232 meV per magnetic atom more, and along b, the hardest, 0.239. The barrier between the first two is K = 2.33 MJ/m³, to within about 0.16 from the k-points and how they are summed.", "In meV per magnetic atom, the energy along c less that along a is made of +0.249 from spin–orbit coupling in second variation with smearing, −0.032 from removing the smearing and +0.015 from the dipolar fields between the atoms (without a sample's shape). Half the change in each element's spin–orbit energy is Y +0.015, Hf −0.015, Co +0.243. That splits what two elements cause together equally between them, and would add up to the first part if second order were exact.", "Orbital moments are means over a site's atoms, projected on orthogonalised (Löwdin) atomic orbitals, in second variation, and positive where parallel to the atom's spin.", "The dipolar part is summed over the spin density of the run without spin–orbit coupling. It leaves out each atom's field on itself, taking an atom to be all the points that lie nearest to it. With touching spheres as the atoms, it would be +0.016 meV per magnetic atom, in place of +0.015.", "In its projected form, r²SCAN sees the spin density only along the direction that is being tested, so a tilt of the spins away from that direction has no exchange field. Symmetry lets the spins cant when they lie along some of these directions. The projected form leaves out the energy of that canting, which can exceed the whole anisotropy, and reverse its sign.", "The finest k-mesh has 6,912 points. The directions' energies are summed on it by tetrahedra, which have no smearing but converge more slowly with the k-mesh. The density, the spin and orbital moments and the elements' shares have a Gaussian smearing of 0.1 eV. The PAW data and the cutoff, of 561 eV, are the defaults of the DFT code."]}, "run_times": {"this_property": ["r²SCAN single point (12 atoms, 256 k-points, spin-polarised): 28 s on 8 vCPUs (Intel Xeon).", "NumPy and SciPy, dipolar sum over the spin density: 4 s on 8 vCPUs (Intel Xeon).", "r²SCAN single point with force-theorem magnetic anisotropy, continued from the converged state, 2 runs (12 atoms, 256 k-points, spin-polarised): 3.9 min (2,048-point k-mesh for the non-self-consistent bands) and 8.8 min (6,912-point k-mesh for the non-self-consistent bands) on 8 vCPUs (Intel Xeon).", "Together these used 1.8 vCPU-hours."]}}